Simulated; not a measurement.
{"formula": "TmOI", "space_group": "P4/nmm", "property": "phonon spectrum", "method": {"name": "harmonic phonons by finite displacements in r²SCAN+rVV10", "program": "Our DFT code for the forces and phonopy 4.13 for the interpolation, with our own scripts for the force constants and sums", "known_error": "In our tests of r²SCAN on insulators without moments, the highest optical frequency at Γ, without any longitudinal shift, was typically 1.3% from the measured one (91 crystals) and the entropy at 298 K 1.2% (62), with nine in ten within about 6 and 4%, but one soft polar mode was 30% too low."}, "notes": ["The force constants are from frozen waves at 12 distinct wavevectors, on a superlattice that is at least 15 Å across.", "The LO–TO splitting is from Born charges and ε∞ found by perturbation theory in our DFT code with r²SCAN.", "The optical frequencies at Γ are without the shift of the longitudinal modes.", "The sums over the modes are given whether or not the crystal survives to each temperature, and leave out anharmonicity and thermal expansion.", "The sums also lack the part of the 4f electrons that are held in the core.", "An instability between the calculated wavevectors could be missed, as could a weak one to a uniform strain.", "The Debye temperature is that of a Debye spectrum with the same mean frequency, and can lie far from the usual one, which rests on the sound waves.", "The dispersion's lines are in the reciprocal axes of the conventional cell, and run from Γ up to the wave that doubles the primitive cell. A point with * is interpolated, which is least sure for the lowest branches, and can make a real mode imaginary. At ζ = 0 the longitudinal modes have their shift for that direction.", "Our tests of these vibrations against measurement had no crystal with a partly filled 4f shell in the core.", "The values leave out spin–orbit coupling.", "The remaining notes are on the crystal's structure and ground state.", "Tm is calculated as trivalent, with its 4f electrons held in the core, so their moment and levels are left out. Its PAW file is pslibrary's, regenerated with an added f projector that was set by agreement with VASP.", "Tm's empty 4f level may really lie below the conduction band, and narrow the gap.", "The gap in r²SCAN+rVV10 is usually too narrow, unless a real 4f level lies inside it.", "With spin–orbit coupling a gap in r²SCAN+rVV10 is usually too narrow, so it needn't be nearer the real one than the gap without.", "The ground state's values with spin–orbit coupling are our DFT code's without it, plus the changes that VASP finds in r²SCAN, since our DFT code can't add it with our PAW files that hold 4f electrons in the core."], "caution": "The crystal's structure or ground state is in some doubt; see the notes after the results.", "values": {"has_imaginary_modes": false, "highest_frequency_cm-1": 619, "optical_frequencies_at_gamma_cm-1": [55, 55, 60, 60, 99, 117, 123, 123, 182, 383, 383, 392, 517, 548, 548], "highest_longitudinal_frequency_at_gamma_cm-1": 575, "frequencies_at_zone_boundary_cm-1": {"Z": [16, 16, 26, 47, 47, 64, 64, 91, 122, 122, 129, 183, 383, 383, 392, 548, 548, 575], "X": [32, 32, 86, 86, 93, 93, 104, 104, 110, 110, 187, 187, 406, 406, 478, 478, 544, 544], "R": [32, 32, 87, 87, 90, 90, 104, 104, 111, 111, 187, 187, 405, 405, 478, 478, 545, 545], "M": [88, 88, 96, 96, 104, 104, 111, 111, 125, 125, 198, 198, 363, 363, 364, 364, 619, 619], "A": [88, 88, 100, 100, 101, 101, 112, 112, 126, 126, 198, 198, 363, 363, 365, 365, 619, 619]}, "dispersion_cm-1": {"(ζ, 0, 0)": {"ζ = 0": [0, 0, 0, 55, 55, 60, 83, 99, 117, 123, 123, 182, 383, 392, 490, 517, 548, 548], "ζ = 1/8*": [17, 25, 47, 53, 63, 68, 84, 106, 109, 122, 138, 178, 390, 391, 497, 499, 544, 554], "ζ = 1/4": [33, 41, 47, 75, 80, 87, 90, 101, 115, 118, 161, 173, 389, 414, 461, 515, 530, 558], "ζ = 3/8*": [32, 38, 66, 85, 92, 93, 103, 106, 111, 113, 180, 180, 393, 429, 445, 507, 530, 554], "ζ = 1/2": [32, 32, 86, 86, 93, 93, 104, 104, 110, 110, 187, 187, 406, 406, 478, 478, 544, 544]}, "(ζ, ζ, 0)": {"ζ = 0": [0, 0, 0, 55, 55, 60, 83, 99, 117, 123, 123, 182, 383, 392, 490, 517, 548, 548], "ζ = 1/8*": [24, 41, 57, 66, 66, 67, 85, 104, 112, 135, 135, 176, 377, 391, 483, 519, 529, 565], "ζ = 1/4": [57, 77, 81, 83, 86, 87, 90, 96, 120, 139, 163, 181, 361, 391, 429, 475, 568, 588], "ζ = 3/8*": [85, 88, 90, 93, 100, 101, 102, 103, 121, 131, 188, 193, 356, 379, 383, 402, 605, 610], "ζ = 1/2": [88, 88, 96, 96, 104, 104, 111, 111, 125, 125, 198, 198, 363, 363, 364, 364, 619, 619]}, "(0, 0, ζ)": {"ζ = 0": [0, 0, 0, 55, 55, 60, 60, 99, 123, 123, 126, 182, 383, 383, 392, 548, 548, 575], "ζ = 1/8*": [6, 6, 9, 53, 53, 61, 61, 98, 123, 123, 126, 182, 383, 383, 392, 548, 548, 575], "ζ = 1/4*": [11, 11, 18, 51, 51, 62, 62, 95, 123, 123, 128, 182, 383, 383, 392, 548, 548, 575], "ζ = 3/8*": [15, 15, 24, 48, 48, 64, 64, 92, 123, 123, 129, 183, 383, 383, 392, 548, 548, 575], "ζ = 1/2": [16, 16, 26, 47, 47, 64, 64, 91, 122, 122, 129, 183, 383, 383, 392, 548, 548, 575]}}, "density_of_states": {"bin_width_cm-1": 40, "percent_of_modes": [3, 13, 34, 6, 10, 0, 0, 0, 1, 10, 5, 3, 3, 4, 5, 2]}, "mean_frequency_cm-1": 225, "mean_frequency_by_element_cm-1": {"Tm": 132, "O": 460, "I": 83}, "debye_temperature_of_the_mean_frequency_K": 432, "widest_gap_cm-1": 158, "branch_groups": [{"branches": 12, "range_cm-1": [0, 198], "kinetic_energy_percent": {"I": 50, "Tm": 49}}, {"branches": 6, "range_cm-1": [356, 619], "kinetic_energy_percent": {"O": 98}}], "zero_point_energy_meV_per_atom": 41.9, "vibrational_free_energy_meV_per_atom": {"50 K": 41, "100 K": 36, "200 K": 16, "298 K": -14, "600 K": -145, "1000 K": -377}, "vibrational_entropy_J_per_K_mol_atoms": {"50 K": 5.2, "100 K": 13.2, "200 K": 24.9, "298 K": 33.1, "600 K": 49.2, "1000 K": 61.7}, "isochoric_heat_capacity_J_per_K_mol_atoms": {"50 K": 8.8, "100 K": 14.3, "200 K": 19.3, "298 K": 21.8, "600 K": 24.0, "1000 K": 24.6}, "isochoric_specific_heat_at_298_K_J_per_g_K": 0.209, "mean_on_site_force_constant_N_per_m": {"Tm": 220, "O": 209, "I": 57}, "rms_displacement_along_one_axis_at_298_K_Å": {"Tm": 0.079, "O": 0.083, "I": 0.114}, "rms_displacement_along_one_axis_at_0_K_Å": {"Tm": 0.031, "O": 0.051, "I": 0.043}, "rms_displacement_by_axis_at_298_K_Å": {"Tm": {"c": 0.093, "perpendicular to c": 0.07}, "O": {"c": 0.101, "perpendicular to c": 0.072}, "I": {"c": 0.105, "perpendicular to c": 0.118}}}, "structure": {"origin_choice": 2, "cell": {"a": 3.85, "c": 9.156}, "sites": [["Tm", "2c", 0.25, 0.25, 0.1155], ["O", "2a", 0.75, 0.25, 0], ["I", "2c", 0.25, 0.25, 0.6786]], "relaxed_in": "r²SCAN+rVV10", "starting_structure": "a measured one from the Crystallography Open Database"}, "ground_state": {"method": "r²SCAN+rVV10", "program": "our DFT code", "energy_above_hull_meV_per_atom": 0, "magnetic_order_without_4f_moments": "none"}, "notes_on_the_results": {"notes": ["The zone's boundary is listed only where a wave doubles the cell. The softest mode there has 63% of its kinetic energy on Tm and 31% on I, and moves the atoms mostly perpendicular to c.", "The remaining notes are on the crystal's structure and ground state.", "Learned potentials relaxed some other structures of this formula and put them higher, and DFT didn't calculate them, so one may still be lower.", "The ground state's band edges weren't searched for again with spin–orbit coupling, so its gap with that may be too wide."]}, "run_times": {"this_property": ["Our DFT code, r²SCAN+rVV10 single point, 7 runs (6 atoms, 128 k-points): 13 to 28 s each on 4 vCPUs (AMD EPYC), summing to 2.8 min.", "Our DFT code, r²SCAN+rVV10 single point, 31 runs: from 11 s (12 atoms, 64 k-points) to 30 s (24 atoms, 32 k-points) on 16 vCPUs (AMD EPYC), summing to 10 min.", "Our DFT code, r²SCAN DFPT permittivity and Born charges with their ground state (6 atoms, 72 k-points, 480-point k-mesh for the field's response in a reduced basis, 1,536-point k-mesh for the sum of the electric susceptibility): 4.3 min on 4 vCPUs (AMD EPYC).", "phonopy, phonon spectrum and thermal properties from given force constants (6 atoms): 1 s on 4 vCPUs (AMD EPYC).", "phonopy, phonon density of states from given force constants (6 atoms): 2 s on 4 vCPUs (AMD EPYC).", "phonopy, phonon dispersion from given force constants (6 atoms): 1 s on 4 vCPUs (AMD EPYC).", "Together these used 3.2 vCPU-hours."]}}